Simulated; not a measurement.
{"formula": "Y7Fe2Se2", "space_group": "Imm2", "property": "electric field gradients and quadrupole couplings", "method": {"name": "r²SCAN", "program": "dft", "known_error": "In our tests on 74 crystals, none a known magnet or with a U, 83 quadrupole couplings lay typically 10% from the measured ones, but small ones can be far off, and in four salts with nearly degenerate d orbitals Fe's Mössbauer splittings were mostly 1.6 to 3 times too large."}, "notes": ["The gradients are for atoms at rest. Vzz is the tensor's principal value of largest size. A site's number counts its element's sites in the structure's order.", "The gradients are those of the magnetic state, whose order, uneven filling of the orbitals or slight distortion can give a site a gradient or an asymmetry that the structure's symmetry forbids. Where it makes a site's atoms differ, the largest is given.", "The remaining notes are on the crystal's structure and ground state.", "r²SCAN can give a metal moments that are too large, or that the real one lacks, and can choose the wrong order."], "caution": "Some of these results are doubtful; see the notes after them.", "structure": {"cell": {"a": 3.934, "b": 15.248, "c": 9.273}, "sites": [["Y", "2a", 0, 0, 0], ["Y", "4d", 0, 0.1235, 0.4031], ["Y", "4d", 0, 0.3139, 0.6174], ["Y", "4d", 0, 0.3625, 0.2472], ["Fe", "4d", 0, 0.2377, 0.9179], ["Se", "2a", 0, 0, 0.6537], ["Se", "2b", 0, 0.5, 0.748]], "relaxed_in": "r²SCAN", "starting_structure": "a guess, made by putting other elements into a known structure and scaling its cell"}, "values": {"sites": {"Y1": {"Vzz_1e21_V_per_m2": 5.69, "asymmetry": 0.71}, "Y2": {"Vzz_1e21_V_per_m2": -3.34, "asymmetry": 0.98}, "Y3": {"Vzz_1e21_V_per_m2": 3.03, "asymmetry": 0.25}, "Y4": {"Vzz_1e21_V_per_m2": 1.0, "asymmetry": 0.1}, "Fe": {"Vzz_1e21_V_per_m2": 3.99, "asymmetry": 0.45, "Vzz_axis": "towards a neighbouring Y"}, "Se1": {"Vzz_1e21_V_per_m2": 4.49, "asymmetry": 0.94}, "Se2": {"Vzz_1e21_V_per_m2": 1.24, "asymmetry": 0.44}}}, "ground_state": {"method": "r²SCAN", "program": "dft", "energy_above_hull_meV_per_atom": 75, "magnetic_order": "antiferromagnetic"}, "notes_on_the_results": {"notes": ["By Löwdin's projections, Fe's d orbitals hold 6.77 electrons, and dxy + dx²−y² − (dxz + dyz)/2 − dz² is +0.12, with z along the axis of Vzz. These counts move charge from anions to cations, so they compare only between sites with like neighbours, and to about 0.03 electron. A positive imbalance makes Vzz more positive, but uneven p orbitals, which aren't counted, often outweigh it.", "At Y1, Y2, Y3, Y4, Se1 and Se2, a coarser mesh of k-points may change the gradient by up to a quarter, or by 0.04 × 10²¹ V/m² where it is small.", "Where the asymmetry is near 1, Vzz's sign and axis say little."]}, "run_times": {"this_property": ["r²SCAN single point with electric field gradients, 2 runs (22 atoms, spin-polarised): 1.9 min (180 k-points) and 3.8 min (330 k-points) on 16 vCPUs (AMD EPYC).", "r²SCAN single point (22 atoms, 180 k-points, spin-polarised): 2.6 min on 16 vCPUs (AMD EPYC).", "Together these used 2.2 vCPU-hours."]}}